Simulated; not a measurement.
{"formula": "Hg3PaCl6", "space_group": "C2/m", "property": "electric field gradients and quadrupole couplings", "method": {"name": "r²SCAN+rVV10", "program": "dft", "known_error": "These runs use's own PAW data, which differ from the ground state's."}, "notes": ["The gradients are for atoms at rest. Vzz is the tensor's principal value of largest size. A coupling is the size of eQVzz/h, for the isotope's tabulated quadrupole moment Q (Stone, IAEA, INDC(NDS)-0833, 2021). A site's number counts its element's sites in the structure's order.", "Spin–orbit coupling is left out, which can move the gradients at and beside Hg and Pa. In our tests it moved some heavy elements' by next to nothing, and Bi's in Bi₂Se₃ by over half.", "The remaining notes are on the crystal's structure and ground state.", "Few compounds of Pa have been made, so a missing competing phase is likelier than usual."], "caution": "The crystal's structure or ground state is in some doubt; see the notes after the results.", "values": {"sites": {"Hg1": {"Vzz_1e21_V_per_m2": -36.8, "asymmetry": 0.22, "Vzz_axis": "along c (towards a neighbouring Hg)", "isotope": "201Hg", "quadrupole_coupling_size_MHz": 344, "highest_NQR_line_MHz": 173}, "Hg2": {"Vzz_1e21_V_per_m2": -37.8, "asymmetry": 0.04, "Vzz_axis": "along c (towards a neighbouring Hg)", "isotope": "201Hg", "quadrupole_coupling_size_MHz": 354, "highest_NQR_line_MHz": 177}, "Pa": {"Vzz_1e21_V_per_m2": null}, "Cl1": {"Vzz_1e21_V_per_m2": 3.23, "asymmetry": 0.29, "isotope": "35Cl", "quadrupole_coupling_size_MHz": 6.37, "highest_NQR_line_MHz": 3.23}, "Cl2": {"Vzz_1e21_V_per_m2": -3.5, "asymmetry": 0.6, "isotope": "35Cl", "quadrupole_coupling_size_MHz": 6.92, "highest_NQR_line_MHz": 3.66}}}, "structure": {"cell": {"a": 11.348, "b": 8.954, "c": 8.058, "beta": 128.97}, "sites": [["Hg", "2a", 0, 0, 0], ["Hg", "4i", 0.0092, 0, 0.3408], ["Pa", "2d", 0, 0.5, 0.5], ["Cl", "4i", 0.4132, 0, 0.7225], ["Cl", "8j", 0.1965, 0.2968, 0.7382]], "relaxed_in": "r²SCAN+rVV10", "starting_structure": "a guess, made by putting other elements into another crystal's structure, and relaxing or resizing it with learned potentials"}, "ground_state": {"method": "r²SCAN+rVV10", "program": "dft", "energy_above_hull_meV_per_atom": 0, "magnetic_order": "none"}, "notes_on_the_results": {"notes": ["In 10²¹ V/m², Vzz comes out as −6.83 (asymmetry 0.40) at Pa. That isn't given as a value, since the f shell may be partly filled, and this calculation can't be relied on for which of its orbitals are filled.", "At Cl1 and Cl2, a coarser mesh of k-points may change the gradient by up to a quarter, or by 0.04 × 10²¹ V/m² where it is small.", "We haven't compared a gradient at Hg1 and Hg2 with measurement, so the known error doesn't cover it.", "The remaining notes are on the crystal's structure and ground state.", "The crystal's relaxation began in space group P2_1/c with 20 atoms in the primitive cell, and ended within 0.03 Å of the higher symmetry of space group C2/m.", "r²SCAN puts the filled 5f levels of protactinium too high and the empty ones too low, which can close a gap. Such salts are usually insulators, so the real crystal may well have a gap."]}, "run_times": {"this_property": ["r²SCAN+rVV10 single point with electric field gradients (20 atoms, 280 k-points): 46 s on 16 vCPUs (Intel Xeon).", "r²SCAN+rVV10 single point with electric field gradients on a coarser k-mesh as a check (20 atoms, 150 k-points): 1.8 min on 4 vCPUs (Intel Xeon).", "Together these used 20 vCPU-minutes."]}}